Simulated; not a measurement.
{"formula": "K4MgCdSn2", "space_group": "P-6m2", "property": "orbital make-up of the electronic states", "method": {"name": "r²SCAN, with Löwdin's projections of the states", "program": "our DFT code", "known_error": "In our tests on 61 crystals, our DFT code and VASP agreed within 0.05 eV on a centre and 1 point on a share nine times in ten, but another choice of orbitals often changes a share by 10 to 60% of itself, and typically moves a centre by 0.1 eV, or by 0.3 for an early metal's d and 0.7 for a metal's p."}, "notes": ["Our DFT code projects the states on free atoms' orbitals, made orthogonal by Löwdin's method, and our own script averages over energy, so counts and shares are approximate.", "A shell's centre is the mean energy of the middle 80% of its filled states, over all its element's atoms, and its marks are the means around their 10% and 90% points. Its count includes its share of the bonds, so a formally empty shell has one too.", "In our tests against measurement (in arXiv:1505.05245 and arXiv:2007.11150), r²SCAN put the d states of Zn and Cd 1.6 to 3.2 eV too high.", "Energies are from the Fermi level, and states are counted down to −17 eV. A shell may have gaps between its marks, so its centre is a mean and needn't be a level. Weight in a distant band can pull a mark far out, and the centre too.", "Densities of states are of both spins, and are converged to about 5%, except beside narrow peaks and in dips. Those at the Fermi level are averaged over about 0.1 eV, so beside a steep edge they take in its tail.", "The empty d shell of K isn't projected on, though those of Ca, Sr and Ba are. So the other atoms' figures take in part of that weight, and can read up to about a fifth higher than they would beside one of those three.", "The rest of the states lies in shells that aren't named, such as most elements' outer s, or in no orbital, as between the atoms. Most metals' empty p shells aren't projected on, so their neighbours' counts and shares take in part of that weight.", "These states are calculated without spin–orbit coupling, which would split Sn 5p.", "The remaining notes are on the crystal's structure and ground state.", "The ground state's two gaps alone don't show whether spin–orbit coupling has inverted the bands."], "caution": "The crystal's structure or ground state is in some doubt; see the notes after the results.", "values": {"filled_shells": {"K 3p": {"electrons_per_atom": 6.0, "centre_eV": -15.49, "lower_mark_eV": -15.6, "upper_mark_eV": -15.4}, "Cd 4d": {"electrons_per_atom": 10.0, "centre_eV": -8.97, "lower_mark_eV": -9.1, "upper_mark_eV": -8.9}, "Sn 5s": {"electrons_per_atom": 1.7, "centre_eV": -6.7, "lower_mark_eV": -7.5, "upper_mark_eV": -4.4}, "Sn 5p": {"electrons_per_atom": 4.1, "centre_eV": -1.21, "lower_mark_eV": -3.1, "upper_mark_eV": -0.4}}, "states_at_the_fermi_level_per_eV_per_atom": 0.012, "mean_states_per_eV_per_atom_in_ranges_from_the_fermi_level": {"−1.5 to 0 eV": 0.6, "−0.3 to 0 eV": 0.14, "0 to 0.3 eV": 0.005, "0 to 1.5 eV": 0.31}, "shares_at_the_fermi_level_percent": {"Sn 5p": 84, "Cd 4d": 1, "Sn 5s": 1, "the rest": 14}, "states_at_the_fermi_level_per_eV_per_atom_of_its_element": {"Cd 4d": 0.001, "Sn 5s": 0.0, "Sn 5p": 0.042}}, "structure": {"cell": {"a": 5.238, "c": 12.176}, "sites": [["K", "2g", 0, 0, 0.3388], ["K", "2h", "1/3", "2/3", 0.165], ["Mg", "1e", "2/3", "1/3", 0], ["Cd", "1f", "2/3", "1/3", 0.5], ["Sn", "1a", 0, 0, 0], ["Sn", "1d", "1/3", "2/3", 0.5]], "relaxed_in": "r²SCAN", "starting_structure": "a calculated one from the Open Quantum Materials Database"}, "ground_state": {"method": "r²SCAN", "program": "our DFT code", "energy_above_hull_meV_per_atom": 23, "magnetic_order": "none"}, "notes_on_the_results": {"notes": ["Within 1.5 eV of the Fermi level the density of states, per eV and atom and averaged over about 0.1 eV, is highest (0.98) at −0.60 eV. It stays above half of that from −1.53 to −0.38 eV, which reaches beyond those 1.5 eV. Within 1.5 eV of the Fermi level it is lowest (0.004) at +0.15 eV.", "The remaining notes are on the crystal's structure and ground state.", "The ground state's bands, in r²SCAN, touch or overlap only slightly, and that functional can close a real gap."]}, "run_times": {"this_property": ["Our DFT code, r²SCAN single point with density of states (8 atoms, 192 k-points, 1,350-point k-mesh for the density of states): 36 s on 16 vCPUs (Intel Xeon)."]}}